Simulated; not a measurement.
{"formula": "Rh2IrSn4", "space_group": "C2/m", "property": "plasma frequency and Fermi velocity", "method": {"name": "r²SCAN", "program": "The DFT code and BoltzTraP2 26.3.1", "known_error": "In our tests on 28 metals, its plasma frequencies missed the measured ones by 13% in the median and were mostly too high, most of all in the magnets Fe and FeSn, at 1.7 and 2.6 times the measured."}, "notes": ["BoltzTraP2 interpolated the bands from 1074 irreducible k-points. The sums over the Fermi surface are at 300 K, without spin–orbit coupling. The plasma frequency is Drude's, unscreened. All electrons are taken to have one mean free path λ, which isn't calculated. Correlations that make electrons heavier are left out."], "structure": {"cell": {"a": 13.053, "b": 3.894, "c": 6.302, "beta": 113.06}, "sites": [["Rh", "4i", 0.2451, 0, 0.3024], ["Ir", "2a", 0, 0, 0], ["Sn", "4i", 0.1555, 0, 0.8281], ["Sn", "4i", 0.403, 0, 0.7069]], "relaxed_in": "r²SCAN", "starting_structure": "a calculated one from the Alexandria database"}, "values": {"plasma_frequency_eV": 4.18, "rms_fermi_velocity_1e5_m_per_s": 5.99, "resistivity_times_mean_free_path_1e-16_ohm_m2": 17.8, "lowest_plasma_frequency_eV": 2.57, "highest_plasma_frequency_eV": 5.73, "resistivity_times_mean_free_path_along_best_axis_1e-16_ohm_m2": 10.2, "resistivity_times_mean_free_path_along_worst_axis_1e-16_ohm_m2": 42.4}, "ground_state": {"method": "r²SCAN", "program": "dft", "energy_above_hull_meV_per_atom": 48, "magnetic_order": "none"}, "notes_on_the_results": {"notes": ["The plasma frequency is 5.73 eV along b, 3.60 at 23° from [10−1] and 2.57 at 18° from [101], with a root mean square of 4.18. On their own k-mesh, these sums have 0.39 states per eV and atom at the Fermi level.", "The resistivity times λ is 10.2 × 10⁻¹⁶ Ω m² along b, 21.3 at 22° from c and 42.4 at 17° from [101], with a harmonic mean of 17.8."]}, "run_times": {"this_property": ["r²SCAN single point with band energies, 5 runs (7 atoms, 320 k-points): from 12 s (bands at 414 k-points) to 22 s (bands at 1,074 k-points) on 16 vCPUs (AMD EPYC), summing to 82 s.", "BoltzTraP2, band interpolation and Boltzmann transport, 3 runs (7 atoms, 4 bands): from 4 s (146 irreducible k-points) to 7 s (1,074 irreducible k-points) on 4 vCPUs (AMD EPYC), summing to 15 s.", "Together these used 23 vCPU-minutes."]}}